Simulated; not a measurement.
{"formula": "Cs4InBr7", "space_group": "C2", "property": "relaxed structure and formation energy", "method": {"name": "r²SCAN+rVV10", "program": "dft"}, "notes": ["The hull is built from a list of measured and predicted phases of these elements, in the same method. Most of those were relaxed by a learned potential and then loosely by DFT, which in a few left the potential's cell as it was.", "A label such as Cs1 counts that element's sites, in the structure's order.", "The formation energy is relative to bcc Cs, fcc In and solid Br₂.", "Our list of phases has no other structure of this formula, so none was compared.", "The gap of a halide in r²SCAN+rVV10 is typically 25 to 35% too narrow, by our tests."], "values": {"formation_energy_eV_per_atom": -1.677, "energy_above_hull_meV_per_atom": 84, "cohesive_energy_eV_per_atom": 3.02, "band_gap_eV": 2.67, "gap_is_direct": false, "least_direct_gap_eV": 2.7, "density_g_per_cm3": 4.0, "volume_Å3_per_atom": 41.76, "magnetic_order": "none", "dimensions_of_bonding": 3, "is_polar": true, "nearest_neighbours_Å": {"In–Br": 2.52, "Cs–Br": 3.44}, "neighbours": {"Cs1": "8 Br at 3.54 to 4.23 Å [1 more Br at 4.64 Å]", "Cs2": "7 Br at 3.44 to 3.81 Å", "In": "5 Br (1 at 2.52, 2 at 2.53 and 2 at 2.81 Å)", "Br1": "1 In at 2.52 Å and 2 Cs at 3.57 Å", "Br2": "1 In at 2.81 Å and 5 Cs at 3.61 to 3.98 Å", "Br3": "5 Cs at 3.44 to 3.64 Å", "Br4": "1 In at 2.53 Å and 4 Cs at 3.75 to 4.23 Å"}, "lowest_mixture_of_other_formulas": [{"formula": "Cs3InBr6", "space_group": "P4_2/m", "share_of_atoms": 0.833, "formation_energy_eV_per_atom": -1.702, "structure_is_by_analogy": true}, {"formula": "CsBr", "space_group": "Pm-3m", "share_of_atoms": 0.167, "formation_energy_eV_per_atom": -2.06, "structure_is_from": "the Materials Project"}], "energy_above_that_mixture_meV_per_atom": 84}, "structure": {"cell": {"a": 15.154, "b": 7.209, "c": 10.54, "beta": 119.48}, "sites": [["Cs", "4c", 0.1314, 0.0105, 0.821], ["Cs", "4c", 0.1498, 0.5, 0.5138], ["In", "2a", 0, 0.4889, 0], ["Br", "2a", 0, 0.8389, 0], ["Br", "4c", 0.0947, 0.5047, 0.828], ["Br", "4c", 0.1203, 0.9985, 0.4773], ["Br", "4c", 0.1456, 0.2925, 0.1831]], "relaxed_in": "r²SCAN+rVV10", "before_relaxation": {"source": "a calculated one from the Alexandria database", "space_group": "C2", "cell": {"a": 15.837, "b": 7.383, "c": 10.995, "beta": 116.09}, "sites": [["Cs", "4c", 0.1115, 0, 0.7976], ["Cs", "4c", 0.1501, 0.4943, 0.4965], ["In", "2a", 0, 0.488, 0], ["Br", "2a", 0, 0.8351, 0], ["Br", "4c", 0.0764, 0.494, 0.8099], ["Br", "4c", 0.1232, 0.993, 0.4822], ["Br", "4c", 0.1458, 0.3123, 0.1645]]}}, "notes_on_the_results": {"notes": ["DFT reaches this structure both by itself and after a learned potential has taken the relaxation's first steps. No distortion of lower symmetry was looked for, except any that an order of spins or orbitals brings, so the crystal may be unstable against one.", "No moments survive from a start with parallel spins.", "The band gap is indirect, from the zone-boundary point k = (1, 0, 0) to Γ. The least direct gap lies at Γ. Here k is in the reciprocal axes of the conventional cell."], "on_the_method": {"known_error": "On compounds with a large volume per atom in our tests, it missed measured formation enthalpies by 0.06 eV per atom and volumes by 1.7% on average. Its competing phases and elements may have used any of our builds. Put on one zero, their energies agreed within 0.13 meV per atom in nine of ten, but about one magnetic run in fifty ended in another state."}}, "run_times": {"relaxation_and_ground_state": ["The learned potential PET-MAD, first guess at the structure, which DFT may not use (12 atoms): 14 s on 4 vCPUs (AMD EPYC).", "r²SCAN+rVV10 single point, 2 runs (12 atoms, spin-polarised): 47 s (24 k-points) and 48 s (18 k-points) on 4 vCPUs (Intel Xeon).", "r²SCAN+rVV10 relaxation, 4 runs (12 atoms): from 9 s (100 k-points, 2 steps) to 24 s (24 k-points, 7 steps) on 16 vCPUs, summing to 57 s.", "r²SCAN+rVV10 single point with band energies (12 atoms, 24 k-points, bands at 64 k-points): 20 s on 16 vCPUs (Intel Xeon).", "r²SCAN+rVV10 single point with band energies (12 atoms, 24 k-points, bands at 11 k-points): 22 s on 4 vCPUs (Intel Xeon).", "Together these used 29 vCPU-minutes."]}}